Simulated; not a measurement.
{"title": "A matched pair for the selective deposition of Mo: Mo(CO)₆, with IMe as the inhibitor, on Mo(110) and on SiO₂", "precursor": "Mo(CO)₆ [hexacarbonylmolybdenum]", "inhibitor": "IMe [1,3-dimethylimidazol-2-ylidene]", "co-reactant": "H₂ [hydrogen]", "series": ["Selective deposition: Mo(CO)₆ [hexacarbonylmolybdenum], after each inhibitor, on two surfaces. The first is bare Mo(110), and the second is amorphous SiO₂ with 4.1 OH per nm²"], "method": "Plane-wave PAW DFT, on periodic slabs. Learned potentials quenched any glass and proposed the poses and paths, and r²SCAN+rVV10 refined the lowest, so it gives the structures, bond lengths and charges. The other functionals' energies are single points on those structures, with hybrids only where the slab has a gap. A lower pose or path may exist, and only a few sorts of first reaction were searched. On a layer those were up to three sorts at what is left of the surface, and one attack on the inhibitor.", "known_errors": "Such calculations failed our test of whether they predict a measured selectivity. A kinetic rule, which we fixed beforehand, turned their energies into a call of growth on one surface, on the other, or with no selectivity. It was right for 22 of 50 published cases (44%), where always saying “no selectivity” is right for 25. Of the 25 selective cases it got 6 and had 3 backwards, and it called 9 of the other 25 selective. Where all the functionals agreed it was right for 19 of 38. On 24 further cases it got 11, as does that same guess. This tests the slabs, the energies and that rule together, and says nothing of any one energy's accuracy. The simpler comparisons of rates that are given here weren't tested themselves, and neither they nor the methods' agreement should be read as a forecast of whether or where a film grows. Each surface is one small, ideal patch, which is taken to stay as it is. A rate is that of the most reactive site that was found, however scarce, so a face with few such sites can seem as reactive as one with many. Steps, grain boundaries, dirt, later reactions, the precursor's decomposition in the gas and the growth of nuclei are left out, so a ratio of first steps' rates isn't a film's selectivity. This method's transition states missed our check against measurements: r²SCAN+rVV10 put 18 of 19, mostly of small molecules on silicon and metals, lower against the gas than experiments do, and was off by 0.38 eV on average (76% of their mean size, or 3.7 decades in a rate at 250 °C), and rev-vdW-DF2 by 0.30 eV (59%). A second check judged r²SCAN+rVV10's mean errors by pass marks that we fixed beforehand. Its measurements are mostly of small molecules, and its desorptions mostly of weakly bound ones, near 200 K. The 55 free-energy barriers to desorption from metals were 22% off, mostly too high, which passes, but is no better than guessing one value for all (rev-vdW-DF2 was 30% off, mostly too low, and misses). Without Au and Ag r²SCAN+rVV10's error is 32%, which would miss. The 31 on bare oxides and graphite were 18% off, which passes (rev-vdW-DF2 was 29% off, and misses). The 20 prefactors of desorption were 1.5 decades off, mostly too high, which only just passes, but is no better than guessing one value for all. The 16 free-energy barriers to a first reaction on metals were 26% off, mostly too low, which misses (rev-vdW-DF2 was 26% off, mostly too low, and misses). The 14 free-energy barriers to a layer's decomposition on metals were 51% off, mostly too high, which misses, and is no better than guessing one value for all (rev-vdW-DF2 was 50% off, and misses). The worst was four times too high, in a perfect layer that left its fragments no free site, and 3 more layers gave no value. The 10 chances that a precursor reacts at a collision were 4.2 decades off, too high in 8, which misses, and is no better than guessing one value for all (rev-vdW-DF2 was 4.0 decades off, too high in 8, and misses). About half of those references are our estimates from the dose that saturates a face, whereas the calculation is for its best site. The 12 chances that H₂ or CH₄ reacts at a collision with a metal were 1.6 decades off, too high in 12, which passes (rev-vdW-DF2 was 1.0 decades off, too high in 10, and passes). The 43 full layers' densities were 27% off, which misses. On metals the outcome was right for 42 of 43 molecules that react on heating, and 18 of 27 that leave whole, which misses. Another 5 of its slowest cases hadn't ended. No rate was checked for a precursor of Mo, Ru or Hf, on a native oxide, or for any precursor on a layer. The SiO₂ slab isn't in its lowest form. The values here count from the slab as it was prepared, unless they say otherwise.", "definitions": "Energies are electronic ones, in eV, with no zero-point term. A binding energy, a top and a reaction energy count from the surface and the molecule apart, and are negative where they lie lower. A reaction's top is its highest saddle, or what stands in for one, and its products may lie higher still. Its barrier is that top above the whole molecule's bound state, as it's given. No barrier was searched between that state and the gas or a path's start, so the desorption barrier is taken as the binding's size. A reaction's values are those of the site where its path was followed, and its product may lie lower at another. A table of the fastest reaction's rates takes each method's own fastest at each temperature. But on a layer each reaction's way in from the gas was followed too, and gives the top where it's the harder step. A layer's loss counts from the intact layer, with any co-reactant apart. It's that of one of the better-held molecules, so a weaker one may go sooner, and the last ones later. A method that has no value for it is given r²SCAN+rVV10's in the fates. Those and the uptakes are a freshly dosed layer's, before any co-reactant. A star marks what is bound to the surface, and ·H a molecule or ligand that has taken up a hydrogen.", "rates": {"about": "Rates are by transition-state theory, from each named method's energies on r²SCAN+rVV10's structures, with a value for each temperature. The spread is the range of the methods' logarithms. rev-vdW-DF2 and optB88-vdW are close kin, so their agreement shows little. Gases are ideal, with their translation, rigid rotation, symmetry number and spin. Calculated vibrations are r²SCAN+rVV10's harmonic ones, of the whole molecule and of the surface's light atoms that it engages. A small imaginary one counts as real, and any under 50 cm⁻¹ is raised to that. Estimated vibrations come from a rule of ours, which turns a gas's rigid motions into soft vibrations and is fitted to calculated ones, so their prefactors are only typical ones. On 919 calculated states, most of them outside that fit, it misses the free energy's thermal part by 12% on average (about 13-fold in a rate at 280 °C), and by far more with bulky ligands, so it's shifted to match a like calculated state where there is one. For a bulky precursor that is bonded or reacting on an insulator's layer, that shift instead comes from fits of ours to how tightly its structure is held, made on about 4,000 calculated states. With each face left out in turn, they miss those states' thermal part by 5% on average (about threefold in a rate at 250 °C). They're less sure in the most crowded states, and at a top that is no saddle. On a conductor's layer the same fits are used, and are less sure, since they were made on insulators. They're corrected there by half of their mean miss on the clean face, for that precursor or else for others. Every site is taken to cover 0.2 nm², to match the calculated one, to ignore its neighbours and to trap each molecule that strikes it while it's empty. Desorption follows from that by detailed balance. “At once” marks a constant over kT/h, about 10¹³ s⁻¹, where this theory fails and no spread is given. A reaction's rate is how fast an unreacted site is converted for good, if that were its only reaction. A product can fall back until its by-product leaves, or until a further step uses it up, which is assumed to take a second. Only the time that a site spends unreacted is counted, so a rate can exceed that step's. A layer's group that leaves as a molecule counts as lost only once it's in the gas. An H atom that splits off an arriving molecule on a metal is assumed not to return. The rate includes the wait for a molecule, so it can't exceed the collisions, and methods that all reach that limit may still differ on the barrier. Tunnelling, other conformers and a weakly bound molecule's free gliding are left out, so the spread isn't the whole error. These are single steps on an ideal face, and not rates of growth.", "celsius": [150, 250, 350], "pressures_Pa": {"precursor": 10, "inhibitor": 100, "co-reactant": 100}}, "surfaces": {"Mo(110)": {"is": "bare Mo(110)", "work_function_eV": {"r²SCAN+rVV10": 4.74}}, "SiO₂": {"is": "amorphous SiO₂ with 4.1 OH per nm²", "note": "This is one patch of 1.5 nm² of one glass, whose sites differ from each other and from other patches'. It has strained small rings, and hollows about 5 Å deep.", "slab's_band_edges_from_the_vacuum_eV": {"r²SCAN+rVV10": {"highest_filled": -8.15, "lowest_empty": -1.93}, "HSE06-D3(BJ)": {"highest_filled": -9.09, "lowest_empty": -1.75}}}}, "precursor_on_the_clean_surfaces": {"Mo(110)": {"cell": "1.12 nm², 64 atoms before the gas, 3×3 k-points and 540 eV", "doubts": ["Some of these results are doubtful; see the notes after them."], "whole_molecule": {"held_by": "9 bonds between its C and the face's Mo, 4 bonds between its Mo and the face's Mo and 5 bonds between its O and the face's Mo", "shortest_distances_Å": {"its C to the face's Mo": 2.02, "its Mo to the face's Mo": 2.69, "its O to the face's Mo": 2.12}, "its_most_stretched_bond": "Mo–C, by 22%", "bader_charge_of_the_bound_molecule_e": -3.18, "binding_energy_eV": {"r²SCAN+rVV10": -5.35, "rev-vdW-DF2": -4.77, "optB88-vdW": -4.51, "spread": "0.84 eV (16%)"}, "vibrations": "calculated", "desorption": {"log10_prefactor_per_second_at_250_C": 20.0, "log10_rate_constant_per_second": {"r²SCAN+rVV10": [-44.3, -32.0, -23.7], "rev-vdW-DF2": [-37.4, -26.4, -19.0], "optB88-vdW": [-34.3, -23.9, -16.9], "spread": [10.0, 8.1, 6.8]}}}, "fastest_reaction_by_r²SCAN+rVV10_at_250_C": {"equation": "Mo(CO)₆ → Mo(CO)₅* + CO*", "doubts": ["Some of these results are doubtful; see the notes after them."], "sort": "scission of its Mo–CO bond", "lengths_at_its_top_Å": {"Mo–C, parting": 2.7}, "bader_charge_of_the_gas's_atoms_at_its_end_e": -3.06, "reaction_energy_eV": {"r²SCAN+rVV10": -5.92, "rev-vdW-DF2": -5.3, "optB88-vdW": -5.03, "spread": "0.89 eV (15%)"}, "vibrations": "calculated", "log10_prefactor_per_second_at_250_C": 12.5, "notes_on_the_results": {"doubts": ["One of its bonds parts where no saddle was located, so its saddle is that of another stage.", "Its reaction energy is that of a lower form of the product, to which no way was calculated."]}}, "notes_on_the_results": {"doubts": ["The bound molecule has a bond far longer than in the gas (Mo–C, by 22%), so it's only loosely called whole."]}}, "SiO₂": {"cell": "1.45 nm², 101 atoms before the gas, 1×1 k-points and 540 eV", "whole_molecule": {"held_by": "2 hydrogen bonds between its O and the face's H", "shortest_distances_Å": {"its O to the face's H": 1.9}, "bader_charge_of_the_bound_molecule_e": 0.0, "binding_energy_eV": {"r²SCAN+rVV10": -0.76, "rev-vdW-DF2": -0.64, "optB88-vdW": -0.95, "HSE06-D3(BJ)": -0.89, "ωB97M-V": -0.78, "spread": "0.31 eV (41%)"}, "vibrations": "calculated", "desorption": {"log10_prefactor_per_second_at_250_C": 17.6, "log10_rate_constant_per_second": {"r²SCAN+rVV10": [9.9, 11.4, 12.3], "rev-vdW-DF2": [11.3, 12.5, "at once"], "optB88-vdW": [7.5, 9.5, 10.8], "HSE06-D3(BJ)": [8.3, 10.1, 11.3], "ωB97M-V": [9.6, 11.1, 12.2], "spread": [3.8, 3.0, null]}}}, "fastest_reaction_by_r²SCAN+rVV10_at_250_C": {"equation": "Mo(CO)₆ → Mo(CO)₅* + CO", "sort": "loss of its CO to the gas", "lengths_at_its_top_Å": {"Mo–C, parting": 3.02, "Mo–O, forming": 2.88}, "reaction_energy_with_the_by_product_in_the_gas_eV": {"r²SCAN+rVV10": 0.25, "rev-vdW-DF2": 0.41, "optB88-vdW": 0.06, "HSE06-D3(BJ)": 0.16, "ωB97M-V": 0.05, "spread": "0.36 eV (144%)"}, "desorption_barrier_of_the_by_product_eV": {"r²SCAN+rVV10": 0.11, "rev-vdW-DF2": 0.09, "optB88-vdW": 0.14, "HSE06-D3(BJ)": 0.12, "ωB97M-V": 0.11, "spread": "0.05 eV (45%)"}, "vibrations": "calculated", "log10_prefactor_per_second_at_250_C": 13.3}}}, "inhibitor_on_the_clean_surfaces": {"Mo(110)": {"cell": "1.12 nm², 64 atoms before the gas, 3×3 k-points and 510 eV", "whole_molecule": {"held_by": "7 bonds between its C and the face's Mo and 2 bonds between its N and the face's Mo", "shortest_distances_Å": {"its C to the face's Mo": 2.12, "its N to the face's Mo": 2.11}, "its_most_stretched_bond": "C–C, by 8%", "bader_charge_of_the_bound_molecule_e": -1.12, "binding_energy_eV": {"r²SCAN+rVV10": -3.68, "rev-vdW-DF2": -3.39, "optB88-vdW": -3.26, "spread": "0.42 eV (11%)"}, "vibrations": "calculated", "desorption": {"log10_prefactor_per_second_at_250_C": 19.2, "log10_rate_constant_per_second": {"r²SCAN+rVV10": [-24.4, -16.1, -10.4], "rev-vdW-DF2": [-21.0, -13.3, -8.1], "optB88-vdW": [-19.4, -12.0, -7.0], "spread": [5.0, 4.1, 3.4]}}}, "fastest_reaction_by_r²SCAN+rVV10_at_250_C": {"equation": "IMe → C₅H₇N₂* + H*, by C–H scission", "doubts": ["Some of these results are doubtful; see the notes after them."], "sort": "scission of one of its C–H bonds", "lengths_at_its_top_Å": {"C–H, parting": 1.51}, "bader_charge_of_the_gas's_atoms_at_its_end_e": -1.9, "reaction_energy_eV": {"r²SCAN+rVV10": -4.09, "rev-vdW-DF2": -3.69, "optB88-vdW": -3.46, "spread": "0.63 eV (15%)"}, "vibrations": "calculated", "log10_prefactor_per_second_at_250_C": 12.8, "notes_on_the_results": {"doubts": ["Its reaction energy is that of a lower form of the product, to which no way was calculated."]}}}, "SiO₂": {"cell": "1.45 nm², 101 atoms before the gas, 1×1 k-points and 540 eV", "whole_molecule": "No adsorbed state in which it stays whole is given.", "fastest_reaction_by_r²SCAN+rVV10_at_250_C": {"equation": "O–H* + IMe → O* and (IMe·H)*", "doubts": ["Some of these results are doubtful; see the notes after them."], "sort": "protonation of its carbene by the face's O–H", "bader_charge_of_the_gas's_atoms_at_its_end_e": 0.66, "reaction_energy_eV": {"r²SCAN+rVV10": -2.14, "rev-vdW-DF2": -2.17, "optB88-vdW": -2.38, "HSE06-D3(BJ)": -2.19, "ωB97M-V": -2.01, "spread": "0.37 eV (17%)"}, "vibrations": "calculated", "notes_on_the_results": {"doubts": ["No barrier was found on the path to its product, so its rate is an upper limit."]}}, "notes_on_the_results": {"doubts": ["No bound state of the whole molecule was found, as the poses that DFT relaxed reacted."]}}}, "inhibitor_layers": {"Mo(110)": {"form": "a layer of C₅H₇N₂ from IMe, held by C–Mo and N–Mo bonds (IMe → C₅H₇N₂* + ½ H₂)", "molecules_in_the_cell": 4, "molecules_per_nm2": 2.6, "height_Å": 4.5, "bonds_to_the_face": {"C–Mo": {"for_each_molecule": 7.5, "mean_Å": 2.4}, "N–Mo": {"for_each_molecule": 1.5, "mean_Å": 2.15}}, "share_of_the_face_hidden_from_above": 0.88, "widest_opening_from_above_Å": 1.5, "widest_opening_with_one_missing_Å": 3.8, "energy_of_adding_the_first_eV": {"r²SCAN+rVV10": -3.37, "rev-vdW-DF2": -3.12, "optB88-vdW": -2.92, "spread": "0.45 eV (13%)"}, "loss_by_H₂": {"equation": "C₅H₇N₂* + H₂ → IMe + H*", "doubts": ["Some of these results are doubtful; see the notes after them."], "note": "In r²SCAN+rVV10 its top is crossed far faster than this, and the rate is set by the escape of what leaves.", "reaction_energy_with_the_by_product_adsorbed_eV": {"r²SCAN+rVV10": -0.88, "rev-vdW-DF2": -0.79, "optB88-vdW": -0.83, "spread": "0.09 eV (10%)"}, "reaction_energy_with_the_by_product_in_the_gas_eV": {"r²SCAN+rVV10": 2.07, "rev-vdW-DF2": 1.91, "optB88-vdW": 1.78, "spread": "0.29 eV (14%)"}, "the_same_with_the_product_settled_to_a_lower_form_which_the_rates_do_not_use_eV": {"r²SCAN+rVV10": 1.84, "rev-vdW-DF2": 1.67, "optB88-vdW": 1.53, "spread": "0.31 eV (17%)"}, "vibrations": "calculated", "notes_on_the_results": {"doubts": ["Its path passes through a minimum at -1.29 eV in r²SCAN+rVV10, and its rate includes the wait there, with another state's vibrations standing in for that minimum's.", "Its saddle is very loose, or another motion's.", "The layer is crowded, in that its weakest molecule gains 1.3 eV less than a lone one in r²SCAN+rVV10. Any one molecule's loss can relieve that, so a fast loss may only thin the layer."]}}}, "SiO₂": {"form": "a layer of C₅H₉N₂ from IMe, in place of some of the face's H (IMe + H* → C₅H₉N₂*)", "doubts": ["Some of these results are doubtful; see the notes after them."], "molecules_in_the_cell": 1, "molecules_per_nm2": 0.7, "height_Å": 2.6, "share_of_the_face_hidden_from_above": 0.25, "widest_opening_from_above_Å": 9.8, "face's_protons_left_in_the_cell": {"O–H": 5}, "energy_of_adding_the_first_eV": {"r²SCAN+rVV10": -2.24, "rev-vdW-DF2": -2.24, "optB88-vdW": -2.5, "HSE06-D3(BJ)": -2.26, "ωB97M-V": -2.17, "spread": "0.33 eV (15%)"}, "notes_on_the_results": {"doubts": ["The layer that we call full hides 25% of the face, not counting the face's own groups, and has an opening 9.8 Å wide. One more molecule can be added, and only our criterion on its energy stops the layer there."]}}}, "precursor_on_a_full_layer": {"Mo(110)": {"cell": "1.54 nm², with 144 atoms in the slab and its layer, 2×2 k-points and a cutoff of 540 eV", "not_searched": ["The products of an attack at a lone pair of the inhibitor's N didn't keep their bonds as DFT relaxed them."], "whole_molecule": {"held_by": "no bond or hydrogen bond, going by distances", "shortest_distances_Å": {"its O to an inhibitor's H": 2.51}, "height_of_its_Mo_above_the_undisturbed_layer's_highest_heavy_atom_Å": 2.1, "bader_charge_of_the_bound_molecule_e": -0.19, "binding_energy_eV": {"r²SCAN+rVV10": -0.58, "rev-vdW-DF2": -0.46, "optB88-vdW": -0.68, "spread": "0.22 eV (38%)"}, "vibrations": "estimated", "desorption": {"log10_prefactor_per_second_at_250_C": 16.4, "log10_rate_constant_per_second": {"r²SCAN+rVV10": [10.8, 11.9, 12.6], "rev-vdW-DF2": [12.3, "at once", "at once"], "optB88-vdW": [9.6, 10.9, 11.8], "spread": [2.7, null, null]}}}, "fastest_reaction_by_r²SCAN+rVV10_at_250_C": {"equation": "Mo(CO)₆ → Mo(CO)₅* + CO*", "doubts": ["Some of these results are doubtful; see the notes after them."], "sort": "scission of its Mo–CO bond", "lengths_at_its_top_Å": {"Mo–C, parting": 2.87}, "reaction_energy_eV": {"r²SCAN+rVV10": -1.32, "rev-vdW-DF2": -1.06, "optB88-vdW": -1.28, "spread": "0.26 eV (20%)"}, "vibrations": "estimated", "log10_prefactor_per_second_at_250_C": 10.8, "notes_on_the_results": {"doubts": ["Its saddle wasn't followed down to the reactants and the products.", "The search moved inhibitors by up to 2.2 Å across the face, and the energies include that. No barrier to those moves was calculated, so the layer may block more than this shows."]}}}, "SiO₂": {"note": "These take the layer as given, though r²SCAN+rVV10 doesn't show it to stay at 350 °C.", "cell": "1.45 nm², with 116 atoms in the slab and its layer, 1×1 k-points and a cutoff of 540 eV", "not_searched": ["The products of an attack at a lone pair of the inhibitor's N didn't keep their bonds as DFT relaxed them."], "whole_molecule": {"held_by": "hydrogen bonding of its O to the face's H", "shortest_distances_Å": {"its O to the face's H": 2.04}, "height_of_its_Mo_above_the_undisturbed_layer's_highest_heavy_atom_Å": 2.0, "bader_charge_of_the_bound_molecule_e": -0.01, "binding_energy_eV": {"r²SCAN+rVV10": -0.66, "rev-vdW-DF2": -0.52, "optB88-vdW": -0.74, "HSE06-D3(BJ)": -0.66, "ωB97M-V": -0.64, "spread": "0.22 eV (33%)"}, "vibrations": "estimated", "desorption": {"log10_prefactor_per_second_at_250_C": 16.4, "log10_rate_constant_per_second": {"r²SCAN+rVV10": [9.9, 11.2, 12.0], "rev-vdW-DF2": [11.5, 12.5, 13.1], "optB88-vdW": [9.0, 10.4, 11.4], "HSE06-D3(BJ)": [9.8, 11.1, 12.0], "ωB97M-V": [10.1, 11.3, 12.1], "spread": [2.5, 2.1, 1.7]}}}, "fastest_reaction_by_r²SCAN+rVV10_at_250_C": {"equation": "Mo(CO)₆ → Mo(CO)₅* + CO", "doubts": ["Some of these results are doubtful; see the notes after them."], "sort": "loss of its CO to the gas", "lengths_at_its_top_Å": {"Mo–C, parting": 2.64, "Mo–O, forming": 2.64}, "reaction_energy_with_the_by_product_in_the_gas_eV": {"r²SCAN+rVV10": -0.04, "rev-vdW-DF2": 0.07, "optB88-vdW": -0.17, "HSE06-D3(BJ)": -0.1, "ωB97M-V": -0.12, "spread": "0.24 eV"}, "desorption_barrier_of_the_by_product_eV": {"r²SCAN+rVV10": 0.2, "rev-vdW-DF2": 0.2, "optB88-vdW": 0.28, "HSE06-D3(BJ)": 0.23, "ωB97M-V": 0.21, "spread": "0.08 eV (40%)"}, "vibrations": "calculated and estimated", "log10_prefactor_per_second_at_250_C": 12.4, "notes_on_the_results": {"doubts": ["Its saddle wasn't followed down to the reactants and the products."]}}}}, "precursor_on_a_layer_with_one_molecule_missing": {"Mo(110)": {"cell": "1.54 nm², with 130 atoms in the slab and its layer, 2×2 k-points and a cutoff of 540 eV", "not_searched": ["No further reaction was searched, since in the learned potential the precursor reacts freely with the face itself."], "whole_molecule": {"held_by": "bonding of its O to the face's Mo", "shortest_distances_Å": {"its O to the face's Mo": 2.24}, "height_of_its_Mo_above_the_undisturbed_layer's_highest_heavy_atom_Å": 1.9, "bader_charge_of_the_bound_molecule_e": -0.33, "binding_energy_eV": {"r²SCAN+rVV10": -0.62, "rev-vdW-DF2": -0.51, "optB88-vdW": -0.73, "spread": "0.22 eV (35%)"}, "vibrations": "estimated", "desorption": {"log10_prefactor_per_second_at_250_C": 16.7, "log10_rate_constant_per_second": {"r²SCAN+rVV10": [9.6, 11.0, 11.9], "rev-vdW-DF2": [11.0, 12.1, 12.8], "optB88-vdW": [8.3, 10.0, 11.0], "spread": [2.7, 2.1, 1.8]}}}}, "SiO₂": "The cell holds one molecule, so this is the clean surface."}, "comparison": {"about": "These are calculated steps on ideal slabs, and no forecast of whether or where a film grows, even where the methods agree. A rule that we built on such steps called 22 of 50 published cases of selective deposition rightly (44%), where always saying “no selectivity” gets 25. What follows comes from the same states as the rates above. The precursor's uptake is how often an empty site gains it for at least a second. Where the bound molecule stays that long, every collision is assumed to count, less any that a calculated saddle before that state turns back. Otherwise it's the collisions times the chance of its likeliest reaction that leaves its central atom there. It has a range where a product can fall back or carry that atom off, or where the whole molecule, if it ignored its neighbours, would fill most sites but leaves within a second, as the further step that uses that state up takes a second or no time. Where r²SCAN+rVV10 has a by-product leave within that second, its calculated exit is the further step, and gives no range. By our own criterion the inhibitor stays where a lone molecule takes the layer's form within 100 s at 100 Pa, and then can't return to the gas within a second. A form that loses an H to a metal, or an acidic one to a bare metallic nitride's N or a metal's adsorbed O (whose hop to the metal is assumed), stays instead unless it's over 0.2 eV uphill in free energy, with that H adsorbed or gone as H₂ at 0.1 Pa, and always where we lack the H's energy. The layer is then taken to be complete, unless heat removes one of its molecules, or takes one over the top of a scission on a metal (other than a β hydrogen's), within a second, which may only thin it, and the precursor then has no rate. Nor has it where a form that wouldn't last crosses such a top, or loses one of two fragments other than H, sooner than it returns to the gas. Otherwise, where no form stays the surface is taken to be clean, though a few molecules may still break there, and where only another form does, whose layer wasn't calculated, the precursor has no rate. A layer is full by our own cut-off on what a further molecule gains, and a missing molecule's site is as it was before the inhibitor came. Further bonds, cross-links and reactions of a molecule's leftover ligands are left out, and only a few sorts of loss were searched. A form that has given off a by-product is assumed not to return, though on a hydroxylated oxide it might, by taking a neighbouring OH's proton.", "the_inhibitor's_fate": {"Mo(110)": {"note": "These leave out its decomposition, which has no calculated rate.", "r²SCAN+rVV10": ["stays unless it decomposes", "stays unless it decomposes", "stays unless it decomposes"], "rev-vdW-DF2": ["stays unless it decomposes", "stays unless it decomposes", "stays unless it decomposes"], "optB88-vdW": ["stays unless it decomposes", "stays unless it decomposes", "stays unless it decomposes"]}, "SiO₂": {"note": "These leave out its decomposition, which has no calculated rate.", "r²SCAN+rVV10": ["stays", "stays", "doesn't stay"], "rev-vdW-DF2": ["stays", "stays", "doesn't stay"], "optB88-vdW": ["stays", "stays", "stays"], "HSE06-D3(BJ)": ["stays", "stays", "doesn't stay"], "ωB97M-V": ["stays", "stays", "doesn't stay"]}}, "log10_of_the_precursor's_uptake_on_Mo(110)_over_that_on_SiO₂": {"without the inhibitor": {"r²SCAN+rVV10": [9.9, 8.8, 8.1], "rev-vdW-DF2": [11.6, 10.3, 9.3], "optB88-vdW": [7.1, 6.6, 6.2], "spread": [4.5, 3.7, 3.1]}}, "at_250_C": {"the inhibitor": "By r²SCAN+rVV10, on Mo(110) the inhibitor stays unless it decomposes, and on SiO₂ it stays. On Mo(110) no rate is given for the layer's loss by heat. On SiO₂ one more molecule would still lower the free energy, by about 0.2 eV, so a real layer may be denser, and may block better. On SiO₂ the layer that we call full hides only 25% of the face, not counting any groups of the face's own. On SiO₂ no rate is given for the layer's loss by heat or H₂. The film's own surface is like Mo(110), so in this model further doses of the inhibitor would fare on the film as they do there.", "without the inhibitor": "By r²SCAN+rVV10, on Mo(110) the precursor binds by 5.4 eV and stays, and is assumed to be taken up at every collision, which is an upper limit, as any barrier on its way in is left out. On Mo(110) its bound state already has a bond far longer than in the gas, and so is partly reacted. On SiO₂ the precursor is taken up by reacting (Mo(CO)₆ → Mo(CO)₅* + CO), at about 10^-5 s⁻¹. Its calculated uptake is at least tenfold faster on Mo(110) by all 3 methods."}}, "run_times": {"about": "Measured hours of all the calculations that this pair draws on, most of which other records share. A card is a GPU.", "programs": ["dft", "dft", "PET-MAD-S 1.6.0", "simple-dftd3 1.7"], "r²SCAN+rVV10": {"core_hours": 766.36}, "rev-vdW-DF2": {"core_hours": 138.94}, "optB88-vdW": {"core_hours": 112.29}, "HSE06-D3(BJ)": {"core_hours": 19.7, "card_hours": 0.04}, "ωB97M-V": {"core_hours": 27.57, "card_hours": 0.1}, "searches, and other runs": {"core_hours": 288.22, "card_hours": 0.18}}}